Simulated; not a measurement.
{"material": "LaNiC2", "space_group": "Amm2 (38)", "method": "Plane-wave PAW DFT in our DFT code, on a perfect, fully ordered crystal, which may really be disordered, or stable only at another pressure or temperature. The main method, r²SCAN, relaxed it at 0 K within its space group, and searched its primitive cell for a lower electronic or magnetic state. Its Fermi surface is in r²SCAN, PBEsol, LAK (the meta-GGA of Lebeda, Aschebrock and Kümmel), HSE06 and r²SCAN with spin–orbit coupling, all from that structure and any moments, with no further search. Spin–orbit coupling is left out unless it's named. The interpolated bands were cut into sheets at a row of energies, for a thermal mean at 295 K, and Chambers's formula was summed over the electrons' semiclassical orbits on them, without magnetic breakdown. Except in any section on phonons, the scattering isn't calculated. Every state is assumed to have either the same mean free path λ or the same relaxation time, whose size then cancels from the weak-field Hall coefficient.", "definitions": "The Hall tensor R is that of E = (R B) × J, and is negative for electrons. Its mean is a third of its trace. The Hall density is 1/|eR|, from that mean, and counts the carriers only for a single round pocket. ρλ is the resistivity times an equal path, and its mean is that of the mean conductivity. The Hall mobility is the size of the mean R over the mean resistivity, so in an anisotropic metal it mixes directions. It's left out where the anisotropy is extreme, or puts it above the mobility for every choice of axes. The ballistic conductance is per area of the named plane. x lies along a, y in the plane of a and b, and z at right angles to both.", "tests": "Our tests, as shares of a Hall tensor's largest component (or of 0.5e-10 m³/C, if that is more), for assumed scattering: in the main method, finer meshes and sheets moved about 4,000 metals' tensors at 0 K by a median 0.3%, about one in 100 by over 10%, and the worst by 56%. Our own sum over the triangles stands in for the orbits where the usual sheets failed, where ρλ differs over tenfold between directions, or where the tensors at 0 and 295 K lie very far apart. In PBEsol, VASP with BoltzTraP2 repeated 131 cells of up to 8 atoms within a median 2.5% for equal paths and 5% for equal times, though a tenth were over about 20% off, and the worst 73%. The finer settings moved the mean transverse magnetoresistance at 100 T nm by a median 0.3% of itself and up to 20%, where it's over 0.001%. HSE06's k-mesh is twice as coarse as the others', and neither it nor the phonons' meshes were tested.", "lab_check": "Our Hall coefficients missed their lab check, which was fixed beforehand for equal paths. In 15 nonmagnetic compounds at room temperature, two of them silicides and none an aluminide, the main method's differed from the measured ones by a median 59%, with one sign wrong, and 5 of 14 elements' signs were wrong too. For equal times the compounds' differed by 57%, with no sign wrong. With the phonons' own scattering they differed by 39%, with no sign wrong, in the 14 that gave a value. Most of the measurements are of films or were read off figures, and three doubtful ones were left out. Other studies of three of our worst misses, which we looked for only afterwards, differ from those used by up to tenfold and lie nearer to ours, so these figures may overstate our errors up to twofold.", "series": ["Crystals in Amm2 with 2 C, 1 Ni and 1 X in the primitive cell: Hall coefficients"], "doubts": ["Some of these results are doubtful; see the notes after them."], "with_the_phonons'_scattering": {"method": "The linearised Boltzmann equation was solved at 295 K, at each functional's own 0 K lattice and without spin–orbit coupling, with harmonic phonons and their couplings from density-functional perturbation theory. It leaves out thermal expansion, anharmonicity, defects and all other scattering. The mean free path is ρλ over the resistivity, averaged over three axes.", "doubts": ["Some of these results are doubtful; see the notes after them."], "by_method": {"r²SCAN": {"Hall_coefficient_1e-10_m3_C": {"field along a": 11.6, "field along b": -0.76, "field along c": -0.24, "mean": 3.53}, "resistivity_uohm_cm": {"along a": 71.3, "along b": 93.3, "along c": 118.0, "mean": 90.3}, "mean_free_path_nm": 1.9, "Hall_mobility_cm2_V_s": 3.9, "cell_lengths_A": [4.013, 4.535, 6.117]}, "PBEsol": {"Hall_coefficient_1e-10_m3_C": {"field along a": 9.18, "field along b": -0.315, "field along c": 0.126, "mean": 3.0}, "resistivity_uohm_cm": {"along a": 68.0, "along b": 84.5, "along c": 89.3, "mean": 79.5}, "mean_free_path_nm": 2.02, "Hall_mobility_cm2_V_s": 3.8, "cell_lengths_A": [3.951, 4.524, 6.035]}, "RPBE": {"Hall_coefficient_1e-10_m3_C": {"field along a": 11.5, "field along b": -0.522, "field along c": -0.063, "mean": 3.63}, "resistivity_uohm_cm": {"along a": 73.6, "along b": 99.3, "along c": 123.0, "mean": 94.4}, "mean_free_path_nm": 1.84, "Hall_mobility_cm2_V_s": 3.8, "cell_lengths_A": [4.031, 4.596, 6.192]}}, "the_resistivity's_lab_check": "This method missed its lab check. At room temperature the main method differed from the measured phonon-limited resistivities of 10 compounds by a factor of 1.6 on average (7 too low). Studies of one compound can differ by 70%. It differed from 16 less certain values, most of which include defects' resistance, by a factor of 1.9 on average (15 too low).", "notes_on_the_results": {"doubts": ["In r²SCAN the program warned that its phonons hadn't converged with their meshes."]}}, "Hall_coefficient_at_295_K_for_assumed_scattering_1e-10_m3_C": {"r²SCAN": {"equal_mean_free_paths": {"field along a": 4.05, "field along b": -1.56, "field along c": -0.866, "mean": 0.539}, "equal_relaxation_times": {"field along a": 5.15, "field along b": -0.225, "field along c": -0.681, "mean": 1.41}}, "PBEsol": {"equal_mean_free_paths": {"field along a": 2.94, "field along b": -1.63, "field along c": -1.26, "mean": 0.015}, "equal_relaxation_times": {"field along a": 4.85, "field along b": 0.193, "field along c": -0.665, "mean": 1.46}}, "LAK": {"equal_mean_free_paths": {"field along a": 4.77, "field along b": -1.54, "field along c": -0.633, "mean": 0.868}, "equal_relaxation_times": {"field along a": 5.46, "field along b": -0.47, "field along c": -0.637, "mean": 1.45}}, "HSE06": {"equal_mean_free_paths": {"field along a": 5.38, "field along b": -1.68, "field along c": -0.499, "mean": 1.07}, "equal_relaxation_times": {"field along a": 8.47, "field along b": -1.1, "field along c": -0.782, "mean": 2.2}}, "r²SCAN with spin–orbit coupling": {"equal_mean_free_paths": {"field along a": 4.13, "field along b": -1.67, "field along c": -1.04, "mean": 0.472}, "equal_relaxation_times": {"field along a": 5.08, "field along b": -0.258, "field along c": -0.725, "mean": 1.36}}}, "its_mean_for_equal_paths": {"sign": "It's within 0.05e-10 m³/C of zero in at least one method, so its sign is unsure.", "range_across_methods_1e-10_m3_C": 1.05, "as_percent_of_their_mean_size": 180.0}, "from_that_mean": {"r²SCAN": {"sign": "as of holes", "Hall_density_1e22_per_cm3": 11.6, "Hall_density_per_atom": 1.61, "Hall_mobility_for_each_nm_of_path_cm2_V_s": 0.323}, "LAK": {"sign": "as of holes", "Hall_density_1e22_per_cm3": 7.19, "Hall_density_per_atom": 1.0, "Hall_mobility_for_each_nm_of_path_cm2_V_s": 0.503}, "HSE06": {"sign": "as of holes", "Hall_density_1e22_per_cm3": 5.86, "Hall_density_per_atom": 0.815, "Hall_mobility_for_each_nm_of_path_cm2_V_s": 0.582}, "r²SCAN with spin–orbit coupling": {"sign": "as of holes", "Hall_density_1e22_per_cm3": 13.2, "Hall_density_per_atom": 1.84, "Hall_mobility_for_each_nm_of_path_cm2_V_s": 0.28}}, "by_band_in_r²SCAN_for_equal_paths": {"about": "The bands near the Fermi level, upwards in energy, but for those with next to no part. Two that a screw axis sticks together on a face of the zone count as one.", "bands": [{"percent_of_the_conductivity": 100.0, "part_of_the_mean_Hall_coefficient_1e-10_m3_C": 0.546}, {"percent_of_the_conductivity": 0.0, "part_of_the_mean_Hall_coefficient_1e-10_m3_C": -0.007}]}, "magnetoresistance": {"about": "The rise of the resistivity in a field, in % and to no finer than 0.001, for equal paths. It depends only on the field times the path. A mean is over fields and currents along x, y and z. These values have no lab check.", "transverse_mean": {"r²SCAN": {"100 T nm": 0.39, "1000 T nm": 23.0}, "PBEsol": {"100 T nm": 0.42, "1000 T nm": 23.0}, "LAK": {"100 T nm": 0.41, "1000 T nm": 24.0}, "HSE06": {"100 T nm": 0.49, "1000 T nm": 27.0}, "r²SCAN with spin–orbit coupling": {"100 T nm": 0.4, "1000 T nm": 23.0}}, "longitudinal_mean": {"r²SCAN": {"100 T nm": 0.27, "1000 T nm": 15.0}, "PBEsol": {"100 T nm": 0.27, "1000 T nm": 14.0}, "LAK": {"100 T nm": 0.26, "1000 T nm": 15.0}, "HSE06": {"100 T nm": 0.27, "1000 T nm": 16.0}, "r²SCAN with spin–orbit coupling": {"100 T nm": 0.26, "1000 T nm": 14.0}}, "in_r²SCAN_at_100_T_nm": {"field along x": {"current along x": 0.12, "current along y": 0.54, "current along z": 0.69}, "field along y": {"current along x": 0.12, "current along y": 0.21, "current along z": 0.58}, "field along z": {"current along x": 0.15, "current along y": 0.26, "current along z": 0.47}}}, "Fermi_surface": {"r²SCAN": {"rho_lambda_1e-16_ohm_m2": {"along a": 12.0, "along b": 17.8, "along c": 25.0, "mean": 16.7}, "mean_speed_1e5_m_s": 3.39, "ballistic_conductance_1e15_S_m2": {"(001)": 0.359, "(100)": 0.532, "(010)": 0.43, "(110)": 0.506, "(101)": 0.505, "(011)": 0.397, "(111)": 0.485}}, "PBEsol": {"rho_lambda_1e-16_ohm_m2": {"along a": 12.3, "along b": 17.3, "along c": 21.1, "mean": 16.1}, "mean_speed_1e5_m_s": 3.18, "ballistic_conductance_1e15_S_m2": {"(001)": 0.41, "(100)": 0.53, "(010)": 0.441, "(110)": 0.514, "(101)": 0.509, "(011)": 0.419, "(111)": 0.495}}, "LAK": {"rho_lambda_1e-16_ohm_m2": {"along a": 11.7, "along b": 18.7, "along c": 28.9, "mean": 17.2}, "mean_speed_1e5_m_s": 3.49, "ballistic_conductance_1e15_S_m2": {"(001)": 0.321, "(100)": 0.539, "(010)": 0.415, "(110)": 0.499, "(101)": 0.501, "(011)": 0.376, "(111)": 0.474}}, "HSE06": {"rho_lambda_1e-16_ohm_m2": {"along a": 11.3, "along b": 20.5, "along c": 37.3, "mean": 18.3}, "mean_speed_1e5_m_s": 4.35, "ballistic_conductance_1e15_S_m2": {"(001)": 0.27, "(100)": 0.547, "(010)": 0.385, "(110)": 0.481, "(101)": 0.489, "(011)": 0.343, "(111)": 0.452}}, "r²SCAN with spin–orbit coupling": {"rho_lambda_1e-16_ohm_m2": {"along a": 12.0, "along b": 18.2, "along c": 25.3, "mean": 16.9}, "mean_speed_1e5_m_s": 3.4, "ballistic_conductance_1e15_S_m2": {"(001)": 0.355, "(100)": 0.532, "(010)": 0.423, "(110)": 0.502, "(101)": 0.502, "(011)": 0.39, "(111)": 0.48}}}, "at_0_K": {"Hall_coefficient_1e-10_m3_C": {"r²SCAN": {"equal_mean_free_paths": {"field along a": 3.99, "field along b": -1.41, "field along c": -0.595, "mean": 0.662}, "equal_relaxation_times": {"field along a": 5.03, "field along b": -0.268, "field along c": -0.654, "mean": 1.37}}}, "largest_change_of_a_component_with_finer_meshes_and_sheets_in_r²SCAN": {"equal_mean_free_paths": {"1e-10_m3_C": 0.008, "percent_of_the_largest_component": 0.2}, "equal_relaxation_times": {"1e-10_m3_C": 0.017, "percent_of_the_largest_component": 0.3}}}, "copper_calculated_likewise": {"Hall_coefficient_at_295_K_1e-10_m3_C": {"with_the_phonons'_scattering": {"r²SCAN": -0.399, "PBEsol": -0.389, "RPBE": -0.477}, "equal_mean_free_paths": {"r²SCAN": -0.357, "PBEsol": -0.358, "LAK": -0.35, "HSE06": -0.375}, "equal_relaxation_times": {"r²SCAN": -0.452, "PBEsol": -0.453, "LAK": -0.444, "HSE06": -0.472}}, "transverse_magnetoresistance_at_100_T_nm_percent": {"r²SCAN": 0.027, "PBEsol": 0.027, "LAK": 0.027, "HSE06": 0.028}}, "structure_in_r²SCAN": {"conventional_cell": {"lengths_A": [4.0125, 4.5346, 6.1173], "angles_deg": [90.0, 90.0, 90.0]}, "primitive_vectors_A": [[4.0125, 0.0, 0.0], [0.0, 2.2673, 3.0586], [0.0, -2.2673, 3.0586]], "fractional_sites": [["La", 0.0, 0.0001, 0.0001], ["Ni", 0.5, 0.3889, 0.3889], ["C", 0.5, 0.848, 0.549], ["C", 0.5, 0.549, 0.848]]}, "notes_on_the_results": {"doubts": ["For a field along at least one axis, the Hall coefficient's sign depends on the scattering.", "In r²SCAN its ρλ differs 2.1-fold between directions, so a polycrystal's Hall coefficient can lie far from this mean."]}, "run_times": ["r²SCAN relaxation of the crystal, with a search for lower electronic states, in our DFT code (4 atoms): 136 s on 32 vCPUs (Intel Xeon).", "r²SCAN Fermi sheets at 295 K, with their orbits in a magnetic field, in our DFT code (4 atoms): 25 s on 16 vCPUs (AMD EPYC).", "r²SCAN Fermi sheets at 0 K, with their orbits in a magnetic field, in our DFT code, 2 runs (4 atoms): 11 to 26 s each on 16 vCPUs (AMD EPYC).", "PBEsol Fermi sheets at 295 K, with their orbits in a magnetic field, in our DFT code (4 atoms): 32 s on 16 vCPUs (Intel Xeon).", "LAK Fermi sheets at 295 K, with their orbits in a magnetic field, in our DFT code (4 atoms): 38 s on 16 vCPUs (AMD EPYC 9755).", "HSE06 Fermi sheets at 295 K, with their orbits in a magnetic field, in our DFT code (4 atoms): 35 s on 16 vCPUs (AMD EPYC).", "r²SCAN with spin–orbit coupling Fermi sheets at 295 K, with their orbits in a magnetic field, in our DFT code (4 atoms): 58 s on 16 vCPUs (AMD EPYC).", "r²SCAN phonons and their Hall coefficient, in our DFT code (4 atoms): 1,482 s on 32 vCPUs (Intel Xeon).", "PBEsol relaxation of the crystal, with a search for lower electronic states, in our DFT code (4 atoms): 130 s on 32 vCPUs (Intel Xeon).", "PBEsol phonons and their Hall coefficient, in our DFT code (4 atoms): 1,320 s on 32 vCPUs (Intel Xeon).", "RPBE relaxation of the crystal, with a search for lower electronic states, in our DFT code (4 atoms): 107 s on 32 vCPUs (Intel Xeon).", "RPBE phonons and their Hall coefficient, in our DFT code (4 atoms): 1,272 s on 32 vCPUs (Intel Xeon)."]}